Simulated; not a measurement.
{"material": "A free film of hexagonal (P-3m1) La2O3 with (01-11) faces, 6 layers of cations thick, at its crystal's own lattice, bare", "series": ["A free film of La2O3, about 1.5 nm thick, at its crystal's own lattice, bare. What changes is the phase and its face.", "A free film of hexagonal (P-3m1) La2O3 with (01-11) faces, at its crystal's own lattice, bare. What changes is the thickness.", "A free film of hexagonal (P-3m1) La2O3 with (01-11) faces, 6 layers of cations thick, bare. What changes is the strain."], "method": "Plane-wave PAW DFT in VASP 6.6.1, with static nuclei and a 600 eV cutoff, on a neutral periodic film of La12O18 with 14 Å of vacuum and a dipole correction. It was cut from the crystal's r²SCAN+rVV10 structure (indexed on a cell of 3.927, 3.927 and 6.079 Å at 90.0°, 90.0° and 120.0°), with a face of 3.927 × 7.237 Å at 74.3°. Energies are on a 3×1 k-mesh that is shifted off Γ. Levels are on a 4×2 one with Γ, which can miss a band's edge, and so are HSE06's energies, as differences from r²SCAN+rVV10's. One-shot HSE06 is HSE06's energy and levels on r²SCAN+rVV10's orbitals, without self-consistency. There is no vibrational energy, substrate or electrode. The learned potential PET-MAD, with an electrostatic term of ours, relaxed 181 arrangements of a face on 1 cut between the layers of cations, with the inside held, and then 10 whole films. With its steps, r²SCAN+rVV10 relaxed 1 structure. No larger cell was searched, and no other phase unless the film fell into it. Every atom was free, with no symmetry. The other functionals' values are single points on that structure and on its crystal's. By our own marks, a film keeps its phase if at most a twentieth of its middle layers' bonds break, as few are new, and as vectors they lie within 0.35 Å of the crystal's on average. A bond that moves by over 1.2 Å counts as broken.", "known_errors": ["r²SCAN+rVV10's bare surface energies, as means over Wulff shapes, against 17 measured on oxides, nearly all by calorimetry on powders: 28% off on average (our mark is 25%), and 7 are too large in size; the changes between them are 79% off (mark 50%), and 37 of 49 go the right way. This missed our marks. The measurements disagree too: monoclinic ZrO2 has 3.45 J/m² by its heat of solution (Radha et al., 2009), and 1.93 by that of adsorbing water (Drazin and Castro, 2015).", "r²SCAN+rVV10's shifts of the outer atoms, against 18 from diffraction on TiO2, Al2O3, MgO and ZnO: 64% off on average (our mark is 40%), and 12 are too large in size; 16 of 18 have the right sign. This missed our marks.", "The crystals' ionisation energies in HSE06, one-shot or self-consistent, against 9 from photoemission on oxides and GaN: 7% off on average (our mark is 10%), and 3 are too large in size; the changes between them are 71% off (mark 50%), and 24 of 27 go the right way. This missed our marks.", "A search with twice the effort, from another seed, found a lower form, by over 0.02 J/m², in 0 of 40 bare films that keep their phase. The largest gain was 0.00 J/m², or 0% of their mean surface energy.", "The records give the forms so found, but a film with no such start may have missed as much.", "In PBEsol, Quantum ESPRESSO's energies for each area differ from VASP's by 1.1% on average, in 82 of our bare films.", "On average over the 28 of our bare La2O3 films that had both, one-shot HSE06 differs from self-consistent HSE06 by 0.1% in the energy for each area, +0.13 eV (+2.4%) in the ionisation energy and +0.15 eV (+3.5%) in the gap."], "thickness_at_the_crystal's_density_nm": 1.78, "r²SCAN+rVV10_phase": "Of the 48 bonds that its middle has as cut, it has broken 0, and it has made 0 new. As vectors they lie 0.07 Å from the crystal's. The coordination there is 5.9. So it keeps its phase.", "energies": {"about": "The film's energy over that of its crystal, for the area of its two faces, so it's their mean.", "surface_energy_J_per_m2": {"r²SCAN+rVV10": 0.932, "r²SCAN": 0.752, "PBEsol": 0.721, "LDA": 0.855, "one-shot HSE06": 0.674, "HSE06": 0.675, "spread_as_percent_of_the_main_value": 28}, "the_compound's_usual_phase": "hexagonal (P-3m1)", "the_film's_energy_over_that_phase's_crystal_meV_per_cation": {"r²SCAN+rVV10": 265.3, "r²SCAN": 213.9, "PBEsol": 205.0, "LDA": 243.4, "one-shot HSE06": 191.7, "HSE06": 192.2}}, "r²SCAN+rVV10_stress": {"about": "The film's stress beyond its crystal's, as the mean of its two faces. It's positive where a face would shrink, and x is along the cell's first axis.", "surface_stress_N_per_m": {"xx": 1.98, "yy": 1.12, "xy": 0.0}}, "levels_eV": {"the_top's_vacuum_over_the_bottom's": {"r²SCAN+rVV10": 0.0, "r²SCAN": 0.0, "PBEsol": 0.0, "LDA": 0.0, "HSE06": 0.0}, "about_the_edges": "Against the vacuum beside each face. The film's own edges are its last filled and first empty levels, wherever in the film they lie. The crystal's edges are those of the bulk, placed by the mean potential at the middle layers' cations, so they leave out surface states and confinement.", "the_film's_own_edges": {"r²SCAN+rVV10": {"top": {"ionisation_energy": 5.06, "electron_affinity": 1.18}, "bottom": {"ionisation_energy": 5.06, "electron_affinity": 1.18}, "gap": 3.88}, "one-shot HSE06": {"top": {"ionisation_energy": 5.77, "electron_affinity": 1.01}, "bottom": {"ionisation_energy": 5.77, "electron_affinity": 1.01}, "gap": 4.76}, "HSE06": {"top": {"ionisation_energy": 5.65, "electron_affinity": 0.98}, "bottom": {"ionisation_energy": 5.65, "electron_affinity": 0.98}, "gap": 4.67}}, "the_crystal's_edges": {"r²SCAN+rVV10": {"top": {"ionisation_energy": 5.26, "electron_affinity": 1.01}, "bottom": {"ionisation_energy": 5.26, "electron_affinity": 1.01}, "gap": 4.25}, "one-shot HSE06": {"top": {"ionisation_energy": 5.97, "electron_affinity": 0.48}, "bottom": {"ionisation_energy": 5.97, "electron_affinity": 0.48}, "gap": 5.5}, "HSE06": {"top": {"ionisation_energy": 5.87, "electron_affinity": 0.49}, "bottom": {"ionisation_energy": 5.87, "electron_affinity": 0.49}, "gap": 5.38}}}, "r²SCAN+rVV10_structure": {"about": "Coordinations are Hoppe's effective ones, with their weighted bond lengths. An anion's charge is Bader's, with its hydrogens'. A face's anions are those down to 1.2 Å under its outer layer of cations.", "space_group_within_0.05_A": "C2/m", "its_cut_leaves_two_like_faces": true, "the_crystal": {"coordination": 6.0, "bond_A": 2.45, "bader_charge_e": 2.08, "anions": ["2 O on 4 cations at 2.38 Å, -1.36 e", "1 O on 6 cations at 2.71 Å, -1.43 e"]}, "layers_of_cations_from_the_top": {"coordination": [5.0, 6.0, 5.9, 5.9, 6.0, 5.0], "bond_A": [2.409, 2.447, 2.446, 2.446, 2.447, 2.409], "bader_charge_e": [2.07, 2.08, 2.08, 2.08, 2.08, 2.07]}, "spacings_between_them_A": [2.921, 2.99, 2.955, 2.99, 2.921], "their_changes_from_the_crystal's_percent": [-1.6, 0.7, -0.4, 0.7, -1.6], "each_face's_anions_and_any_foreign_ones_inside": {"top": ["1 O on 3 cations at 2.34 Å, -1.37 e", "1 O on 4 cations at 2.35 Å, -1.34 e", "1 O on 5 cations at 2.70 Å, -1.44 e"], "bottom": ["1 O on 3 cations at 2.34 Å, -1.37 e", "1 O on 4 cations at 2.35 Å, -1.34 e", "1 O on 5 cations at 2.70 Å, -1.44 e"]}, "cell_A": [[3.927, 0.0, 0.0], [1.964, 6.965, 0.0], [0.0, 0.0, 30.5]], "fractional_positions": {"O": "0.9774 0.0571 0.7710; 0.2031 0.6068 0.7374; 0.4096 0.1929 0.7120; 0.5949 0.8227 0.6765; 0.8136 0.3847 0.6502; 0.0246 0.9629 0.6146; 0.2221 0.5678 0.5799; 0.4334 0.1452 0.5468; 0.6492 0.7133 0.5187; 0.8361 0.3398 0.4813; 0.0518 0.9078 0.4532; 0.2631 0.4853 0.4201; 0.4606 0.0902 0.3854; 0.6717 0.6684 0.3498; 0.8903 0.2303 0.3235; 0.0757 0.8602 0.2880; 0.2819 0.4463 0.2626; 0.5079 0.9960 0.2290", "La": "0.5569 0.8983 0.7512; 0.8293 0.3535 0.7333; 0.1783 0.6559 0.6558; 0.4445 0.1230 0.6371; 0.8011 0.4099 0.5568; 0.0672 0.8772 0.5401; 0.4180 0.1759 0.4599; 0.6842 0.6432 0.4432; 0.0407 0.9301 0.3629; 0.3069 0.3972 0.3442; 0.6561 0.6996 0.2667; 0.9285 0.1548 0.2488"}}, "run_times": ["a crystal's r²SCAN+rVV10 relaxation in VASP, with steps from PET-MAD (5 atoms): 461 s on 8 vCPUs (AMD EPYC).", "a search of the faces with the learned potential PET-MAD, 2 runs (30 atoms): 106 to 132 s each on 16 vCPUs (AMD EPYC).", "a film's r²SCAN+rVV10 relaxation in VASP, with steps from PET-MAD (30 atoms): 1,493 s on 16 vCPUs (AMD EPYC).", "a film's single points in VASP, in r²SCAN+rVV10, r²SCAN, PBEsol and the LDA, with Bader's charges by critic2 (30 atoms): 619 s on 16 vCPUs (Intel Xeon).", "a film's one-shot HSE06 single point in VASP, after one in r²SCAN+rVV10 (30 atoms): 943 s on 16 vCPUs (AMD EPYC).", "a film's HSE06 single point in VASP, after one in r²SCAN+rVV10 (30 atoms): 4,496 s on 32 vCPUs (AMD EPYC).", "a crystal's single points in VASP, in r²SCAN+rVV10, r²SCAN, PBEsol and the LDA, with Bader's charges by critic2, 2 runs (5 atoms): 144 to 186 s each on 8 vCPUs (AMD EPYC).", "a crystal's one-shot HSE06 single point in VASP, after one in r²SCAN+rVV10, 2 runs (5 atoms): 117 to 155 s each on 8 vCPUs (AMD EPYC).", "a crystal's HSE06 single point in VASP, after one in r²SCAN+rVV10, 2 runs (5 atoms): 1,237 to 1,448 s each on 16 vCPUs (AMD EPYC)."]}